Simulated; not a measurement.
{"formula": "Zr2Se", "space_group": "P6_3/mmc", "property": "plasma frequency and Fermi velocity", "method": {"name": "r²SCAN", "program": "The DFT code and BoltzTraP2 26.3.1", "known_error": "In our tests on 28 metals, its plasma frequencies missed the measured ones by 13% in the median and were mostly too high, most of all in the magnets Fe and FeSn, at 1.7 and 2.6 times the measured."}, "notes": ["BoltzTraP2 interpolated the bands from 350 irreducible k-points. The sums over the Fermi surface are at 300 K, without spin–orbit coupling. The plasma frequency is Drude's, unscreened. All electrons are taken to have one mean free path λ, which isn't calculated. Correlations that make electrons heavier are left out."], "structure": {"cell": {"a": 3.511, "c": 12.332}, "sites": [["Zr", "4f", "1/3", "2/3", 0.0963], ["Se", "2b", 0, 0, 0.25]], "relaxed_in": "r²SCAN", "starting_structure": "a calculated one from the Alexandria database"}, "values": {"plasma_frequency_eV": 1.85, "rms_fermi_velocity_1e5_m_per_s": 2.43, "resistivity_times_mean_free_path_1e-16_ohm_m2": 37.8, "lowest_plasma_frequency_eV": 1.53, "highest_plasma_frequency_eV": 1.99, "resistivity_times_mean_free_path_along_best_axis_1e-16_ohm_m2": 34.4, "resistivity_times_mean_free_path_along_worst_axis_1e-16_ohm_m2": 47.3}, "ground_state": {"method": "r²SCAN", "program": "dft", "energy_above_hull_meV_per_atom": 41, "magnetic_order": "none"}, "notes_on_the_results": {"notes": ["The plasma frequency is 1.99 eV in the ab plane and 1.53 along c, with a root mean square of 1.85. On their own k-mesh, these sums have 0.49 states per eV and atom at the Fermi level.", "The resistivity times λ is 34.4 × 10⁻¹⁶ Ω m² in the ab plane and 47.3 along c, with a harmonic mean of 37.8.", "The remaining notes are on the crystal's structure and ground state.", "The crystal lies 41 meV per atom above another structure of this formula, a measured one (COD 2107069) in space group Pnnm."]}, "run_times": {"this_property": ["r²SCAN single point with band energies, 2 runs (6 atoms, 484 k-points): 11 s (bands at 63 k-points) and 16 s (bands at 160 k-points) on 4 vCPUs (AMD EPYC).", "r²SCAN single point with band energies, 3 runs (6 atoms, 484 k-points): from 8 s to 10 s (both of those: bands at 320 k-points) on 16 vCPUs (AMD EPYC), summing to 27 s.", "BoltzTraP2, band interpolation and Boltzmann transport, 3 runs (6 atoms, 5 bands): from 3 s (63 irreducible k-points) to 4 s (350 irreducible k-points) on 4 vCPUs (AMD EPYC), summing to 11 s.", "Together these used 9.7 vCPU-minutes."]}}